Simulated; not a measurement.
{"formula": "Sr6PdAg2", "space_group": "P2_1/c", "property": "orbital make-up of the electronic states", "method": {"name": "r²SCAN, with Löwdin's projections of the states", "program": "our DFT code", "known_error": "In our tests on 61 crystals, our DFT code and VASP agreed within 0.05 eV on a centre and 1 point on a share nine times in ten, but another choice of orbitals often changes a share by 10 to 60% of itself, and typically moves a centre by 0.1 eV, or by 0.3 for an early metal's d and 0.7 for a metal's p."}, "notes": ["Our DFT code projects the states on free atoms' orbitals, made orthogonal by Löwdin's method, and our own script averages over energy, so counts and shares are approximate.", "A shell's centre is the mean energy of the middle 80% of its filled states, over all its element's atoms, and its marks are the means around their 10% and 90% points. Its count includes its share of the bonds, so a formally empty shell has one too.", "Energies are from the Fermi level, and states are counted down to −12 eV. A shell may have gaps between its marks, so its centre is a mean and needn't be a level. Weight in a distant band can pull a mark far out, and the centre too.", "Densities of states are of both spins, and are converged to about 5%, except beside narrow peaks and in dips. Those at the Fermi level are averaged over about 0.1 eV, so beside a steep edge they take in its tail.", "The rest of the states lies in shells that aren't named, such as most elements' outer s, or in no orbital, as between the atoms. Most metals' empty p shells aren't projected on, so their neighbours' counts and shares take in part of that weight.", "The empty d shell of Sr is projected on for the shares, and not for the counts.", "The d shell of Sr is wide enough to take in part of the neighbours' states, so its weight at the Fermi level can be too high."], "values": {"filled_shells": {"Pd 4d": {"electrons_per_atom": 9.7, "centre_eV": -3.11, "lower_mark_eV": -3.2, "upper_mark_eV": -3.0}, "Ag 4d": {"electrons_per_atom": 9.9, "centre_eV": -4.94, "lower_mark_eV": -5.0, "upper_mark_eV": -4.9}}, "states_at_the_fermi_level_per_eV_per_atom": 0.66, "mean_states_per_eV_per_atom_in_ranges_from_the_fermi_level": {"−1.5 to 0 eV": 0.51, "−0.3 to 0 eV": 0.56, "0 to 0.3 eV": 0.83, "0 to 1.5 eV": 1.1}, "shares_at_the_fermi_level_percent": {"Sr 4d": 64, "Pd 4d": 1, "Ag 4d": 1, "the rest": 34}, "states_at_the_fermi_level_per_eV_per_atom_of_its_element": {"Sr 4d": 0.63, "Pd 4d": 0.045, "Ag 4d": 0.019}}, "structure": {"cell": {"a": 7.522, "b": 8.456, "c": 13.404, "beta": 124.03}, "sites": [["Sr", "4e", 0.0975, 0.1847, 0.4347], ["Sr", "4e", 0.2631, 0.6721, 0.4336], ["Sr", "4e", 0.3945, 0.0407, 0.2482], ["Pd", "2a", 0, 0, 0], ["Ag", "4e", 0.1957, 0.1147, 0.7461]], "relaxed_in": "r²SCAN", "starting_structure": "a calculated one from the Alexandria database"}, "ground_state": {"method": "r²SCAN", "program": "our DFT code", "energy_above_hull_meV_per_atom": 25, "magnetic_order": "none"}, "notes_on_the_results": {"notes": ["Within 1.5 eV of the Fermi level the density of states, per eV and atom and averaged over about 0.1 eV, is highest (1.51) at +1.35 eV. Within 1.5 eV of the Fermi level it is lowest (0.34) at the lower end of that range."]}, "run_times": {"this_property": ["Our DFT code, r²SCAN single point with density of states, 2 runs (18 atoms, 100 k-points, 432-point k-mesh for the density of states): 2.6 to 3.9 min each on 16 vCPUs (Intel Xeon).", "Of these, the runs added for the analysis of the shells (methods run: r²SCAN) used 42 vCPU-minutes.", "Of these, the runs added for the analysis of the Fermi level (methods run: r²SCAN) used 62 vCPU-minutes.", "A calculation may also rest on runs that weren't added for it."]}}